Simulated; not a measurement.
{"formula": "ScRh3O6", "space_group": "Cmmm", "property": "magnetic moments under pressure", "method": {"name": "r²SCAN, from cells of slightly less and more volume with the shape and atoms relaxed, at 0 K", "program": "dft", "known_error": "In our tests of r²SCAN on three strongly magnetic metals, the net moment's fall with pressure was within 12% of the measured one in two of them, but three times too small in YFe₂, and in 29 crystals whose d ln m/d ln V was 1 or more, another meta-GGA found no magnetic order in half, and typically differed by a factor of two in the rest."}, "notes": ["The remaining notes are on the crystal's structure and ground state.", "Without a U, r²SCAN can turn an insulating oxide or halide with moments into a metal.", "r²SCAN can give a metal moments that are too large, or that the real one lacks, and can choose the wrong order."], "caution": "Some of these results are doubtful; see the notes after them.", "structure": {"cell": {"a": 7.01, "b": 9.928, "c": 3.179}, "sites": [["Sc", "2a", 0, 0, 0], ["Rh", "2b", 0.5, 0, 0], ["Rh", "4f", 0.25, 0.25, 0.5], ["O", "4j", 0, 0.1436, 0.5], ["O", "8p", 0.2063, 0.3705, 0]], "relaxed_in": "r²SCAN", "starting_structure": "a calculated one from the Alexandria database"}, "values": {"log_moment_slope_with_log_volume": 0.93, "hydrostatic_bulk_modulus_GPa": 223}, "ground_state": {"method": "r²SCAN", "program": "dft", "energy_above_hull_meV_per_atom": 47, "magnetic_order": "antiferromagnetic", "kind_of_order_is_decided_in_this_method": false}, "notes_on_the_results": {"notes": ["With 2% less and more volume (steps of 0.02 in ln V), and the shape and atoms relaxed, in the same magnetic order, the pressure changes by +4.66 and −4.25 GPa, which is a bulk modulus of 223 GPa. Each 1% of volume changes a by 0.38%, b by 0.27% and c by 0.35%.", "The integral of the spin density's size, which is 0.12 μB per atom, changes by −1.87% when squeezed and by +1.86% when stretched, so d ln m/d ln V is 0.93.", "Its elastic constants didn't settle whether the structure is mechanically stable, and these results are for it with its symmetry kept.", "The remaining notes are on the crystal's structure and ground state.", "The magnetic order is undecided, since the lowest states are too close to rank with confidence.", "The ground state leaves out spin–orbit coupling, which is strong on Rh, and can change or remove the moments, and with them the order and any gap."]}, "run_times": {"this_property": ["r²SCAN relaxation in a fixed cell, 6 runs (40 atoms, 240 k-points, spin-polarised): from 2.3 min to 6.2 min (both of those: 5 steps) on 16 vCPUs, summing to 27 min."]}}